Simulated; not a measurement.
{"formula": "TaNb14Fe", "space_group": "P4/mmm", "property": "magnetic ordering temperature, exchange couplings and magnons", "method": {"name": "r²SCAN linear response, with a classical Monte Carlo", "program": "The DFT code and UppASD 6.0.2"}, "notes": ["The spins are turned slightly, with all the electrons free to relax, and the energy is mapped on E = −Σ J e·e over pairs of unit vectors, so a positive J favours parallel spins.", "The Curie–Weiss temperature is much rougher than an ordering temperature, and can have the wrong sign where couplings compete.", "A coupling's neighbours are the number of such pairs that an atom of its first site has, on average.", "An element's sites are numbered as they come in the structure.", "The values leave out spin–orbit coupling.", "The remaining notes are on the crystal's structure and ground state.", "r²SCAN puts the magnetic metals Cr, Fe and Co too low in energy beside many of their compounds, so one that has been made can seem unstable, most of all where that element is among its competing phases.", "r²SCAN can give a metal moments that are too large, or that the real one lacks, and can choose the wrong order."], "caution": "Some of these results are doubtful; see the notes after them.", "structure": {"cell": {"a": 6.559, "c": 6.554}, "sites": [["Ta", "1a", 0, 0, 0], ["Nb", "1b", 0, 0, 0.5], ["Nb", "1d", 0.5, 0.5, 0.5], ["Nb", "2e", 0, 0.5, 0.5], ["Nb", "2f", 0, 0.5, 0], ["Nb", "8r", 0.253, 0.253, 0.2475], ["Fe", "1c", 0.5, 0.5, 0]], "relaxed_in": "r²SCAN", "starting_structure": "a calculated one from the Alexandria database"}, "values": {"curie_temperature_K": 250, "mean_field_temperature_K": 326, "curie_weiss_temperature_K": 326, "model_keeps_the_order": true, "magnon_bandwidth_meV": 149, "mean_spins_by_hirshfeld_partitioning_μB": {"Fe": 2.28}, "chief_couplings": [{"pair": "Fe–Fe", "distance_Å": 6.56, "neighbours": 6, "J_meV": 11.8}, {"pair": "Fe–Fe", "distance_Å": 9.27, "neighbours": 4, "J_meV": 0.34}, {"pair": "Fe–Fe", "distance_Å": 9.27, "neighbours": 8, "J_meV": 0.17}, {"pair": "Fe–Fe", "distance_Å": 11.36, "neighbours": 8, "J_meV": 1.9}, {"pair": "Fe–Fe", "distance_Å": 13.11, "neighbours": 4, "J_meV": -0.6}, {"pair": "Fe–Fe", "distance_Å": 13.11, "neighbours": 2, "J_meV": 0.0}]}, "ground_state": {"method": "r²SCAN", "program": "dft", "energy_above_hull_meV_per_atom": 31, "magnetic_order": "ferromagnetic"}, "notes_on_the_results": {"notes": ["In this calculation it is a metal. The moments on Nb1 (0.15 μB) and Nb5 (0.13 μB) count as induced, and not as spins. Induced moments are by Hirshfeld's partitioning. The spins of Fe are given the atoms' own moments, by Hirshfeld's partitioning, since the DFT code's figure for the moment that turns with each is much smaller, or of the other sign. The magnons depend on that choice, and are rough.", "All of one atom's couplings add up to: Fe +84.2 meV. The model fades them out between 12 and 24 Å, and each sum is of the faded ones, though the chief couplings are given whole.", "In the model this order is stable against every small turn, so no spiral, canting or other order lies lower.", "The magnons are from linear spin-wave theory without anisotropy, and the stiffness D of ħω = Dq² is 1250 meV Å², the geometric mean of three principal values that run from 1100 to 1500. That is an exchange stiffness A of 2.0 pJ/m. The stiffness is for the crystal's own net moment, which is 0.49 times the sum of the model's spins. With the two so far apart, neither stiffness is given as a value. The higher magnons would be broadened by the electrons' spin flips.", "The response is on a k-mesh of 432 points, with a smearing of 0.1 eV.", "A metal's distant couplings converge slowly. In our test on 142 metals of up to 16 atoms, by the force theorem, a k-mesh 1.5 times as fine, with the couplings faded out by 36 Å, changed the mean-field temperature by a median 1%. It changed those stiffnesses and magnon speeds that we would give as values by a median 3%, and one in ten by over 14%, and it reversed the order's stability against small turns in 9 of the metals."]}, "run_times": {"this_property": ["r²SCAN single point (16 atoms, 48 k-points, spin-polarised, light settings): 22 s on 4 vCPUs (Intel Xeon).", "r²SCAN single point with exchange couplings (16 atoms, 432 k-points, spin-polarised): 11 min on 16 vCPUs (Intel Xeon).", "UppASD, classical Heisenberg Monte Carlo temperature scan with the model's ground state and spin waves (1 spin and 101 couplings per cell, supercells of some thousands of spins): 2.6 min on 2 vCPUs (AMD EPYC).", "Together these used 3.0 vCPU-hours."]}}